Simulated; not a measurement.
{"formula": "La2Mg4PtAu", "space_group": "Amm2", "property": "plasma frequency and Fermi velocity", "method": {"name": "r²SCAN", "program": "The DFT code and BoltzTraP2 26.3.1", "known_error": "In our tests on 28 metals, its plasma frequencies missed the measured ones by 13% in the median and were mostly too high, most of all in the magnets Fe and FeSn, at 1.7 and 2.6 times the measured."}, "notes": ["BoltzTraP2 interpolated the bands from 1260 irreducible k-points. The sums over the Fermi surface are at 300 K, without spin–orbit coupling. The plasma frequency is Drude's, unscreened. All electrons are taken to have one mean free path λ, which isn't calculated. Correlations that make electrons heavier are left out."], "values": {"plasma_frequency_eV": 3.22, "rms_fermi_velocity_1e5_m_per_s": 4.46, "resistivity_times_mean_free_path_1e-16_ohm_m2": 22.6, "lowest_plasma_frequency_eV": 2.63, "highest_plasma_frequency_eV": 4.07, "resistivity_times_mean_free_path_along_best_axis_1e-16_ohm_m2": 14.9, "resistivity_times_mean_free_path_along_worst_axis_1e-16_ohm_m2": 32.0}, "structure": {"cell": {"a": 8.284, "b": 4.43, "c": 10.503}, "sites": [["La", "2a", 0, 0, 0], ["La", "2b", 0.5, 0, 0.1166], ["Mg", "4c", 0.19, 0, 0.7135], ["Mg", "4c", 0.2997, 0, 0.404], ["Pt", "2a", 0, 0, 0.2834], ["Au", "2b", 0.5, 0, 0.8284]], "relaxed_in": "r²SCAN", "starting_structure": "a calculated one from the Open Quantum Materials Database"}, "ground_state": {"method": "r²SCAN", "program": "dft", "energy_above_hull_meV_per_atom": 1, "magnetic_order": "none"}, "notes_on_the_results": {"notes": ["The plasma frequency is 4.07 eV along b, 2.76 along c and 2.63 along a, with a root mean square of 3.22. On their own k-mesh, these sums have 0.48 states per eV and atom at the Fermi level.", "The resistivity times λ is 14.9 × 10⁻¹⁶ Ω m² along b, 28.9 along c and 32.0 along a, with a harmonic mean of 22.6."]}, "run_times": {"this_property": ["r²SCAN single point with band energies (8 atoms, 240 k-points, bands at 88 k-points): 38 s on 4 vCPUs (AMD EPYC).", "r²SCAN single point with band energies, 6 runs (8 atoms, 240 k-points): from 16 s (bands at 193 k-points) to 53 s (bands at 1,260 k-points) on 16 vCPUs (AMD EPYC), summing to 2.7 min.", "BoltzTraP2, band interpolation and Boltzmann transport, 4 runs (8 atoms, 6 bands): from 2 s (88 irreducible k-points) to 9 s (1,260 irreducible k-points) on 4 vCPUs (Intel Xeon), summing to 17 s.", "Together these used 46 vCPU-minutes."]}}